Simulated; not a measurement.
{"formula": "NaLi2TiBr6", "space_group": "P1", "property": "Bader charges", "method": {"name": "r²SCAN+U+rVV10 (U = 1.4 eV on Ti), with Bader's analysis of the density", "program": "our DFT code", "known_error": "In our tests on over 100 crystals, our DFT code's and VASP's mean charges of an element differed by 0.01 e in the median, and by about 0.3 e at most, in perchlorates, where our DFT code's match a calculation with all the electrons."}, "notes": ["A Bader charge is not an oxidation state: in a salt it's usually smaller, and in an alloy it also counts how the atoms share the space.", "Our own script averages the atoms' charges, and gives any maximum of the density on a bond between two like atoms of a non-metal or metalloid to those atoms.", "The remaining notes are on the crystal's structure and ground state.", "In our tests on five chlorides and bromides, the gap in r²SCAN with a U was up to 1.5 eV too narrow.", "r²SCAN+U+rVV10 can choose the wrong magnetic order, or give one to a crystal that really has none.", "A U can give moments to a compound with one d electron that really has none, as it does the metal SrVO₃, and VO₂, whose ions really pair.", "With a U, an order of the d orbitals can distort a crystal far more than it really does."], "caution": "The crystal's structure or ground state is in some doubt; see the notes after the results.", "values": {"mean_charges_e": {"Na": 0.87, "Li": 0.91, "Ti": 1.82, "Br": -0.75}, "mean_basin_volumes_Å3": {"Na": 9.2, "Li": 3.9, "Ti": 10.4, "Br": 36.9}}, "structure": {"cell": {"a": 6.75, "b": 6.764, "c": 7.385, "alpha": 90.24, "beta": 117.11, "gamma": 119.59}, "sites": [["Na", "1a", 0, 0, 0], ["Li", "1a", 0.6059, 0.3013, 0.9105], ["Li", "1a", 0.6259, 0.8168, 0.4377], ["Ti", "1a", 0.9842, 0.4923, 0.4726], ["Br", "1a", 0.1258, 0.2427, 0.6976], ["Br", "1a", 0.1307, 0.4326, 0.2195], ["Br", "1a", 0.4598, 0.8889, 0.6972], ["Br", "1a", 0.5214, 0.0933, 0.2178], ["Br", "1a", 0.7908, 0.6993, 0.2188], ["Br", "1a", 0.8144, 0.5726, 0.6988]], "relaxed_in": "r²SCAN+U+rVV10 (U = 1.4 eV on Ti)", "starting_structure": "a calculated one from the Alexandria database"}, "ground_state": {"method": "r²SCAN+U+rVV10", "program": "our DFT code", "energy_above_hull_meV_per_atom": 25, "magnetic_order": "ferromagnetic", "kind_of_order_is_decided_in_this_method": false}, "notes_on_the_results": {"notes": ["The remaining notes are on the crystal's structure and ground state.", "The crystal's structure is within 0.1 Å of space group R3.", "The crystal's relaxation began in space group R3 with 10 atoms in the primitive cell, and didn't keep that symmetry.", "The magnetic order is undecided, since the lowest states are too close to rank with confidence.", "The gap depends on the order: in r²SCAN+U+rVV10 and on the same k-points, another state, with opposed spins and no net moment, has a gap that is 0.15 eV wider."]}, "run_times": {"this_property": ["Our DFT code, r²SCAN+U+rVV10 single point with Bader charges (10 atoms, 180 k-points, spin-polarised): 72 s on 16 vCPUs (Intel Xeon)."]}}